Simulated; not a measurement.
{"formula": "Al5Se8", "space_group": "F-43m", "property": "orbital make-up of the electronic states", "method": {"name": "r²SCAN, with Löwdin's projections of the states", "program": "our DFT code", "known_error": "In our tests on 61 crystals, our DFT code and VASP agreed within 0.05 eV on a centre and 1 point on a share nine times in ten, but another choice of orbitals often changes a share by 10 to 60% of itself, and typically moves a centre by 0.1 eV, or by 0.3 for an early metal's d and 0.7 for a metal's p."}, "notes": ["Our DFT code projects the states on free atoms' orbitals, made orthogonal by Löwdin's method, and our own script averages over energy, so counts and shares are approximate.", "A shell's centre is the mean energy of the middle 80% of its filled states, over all its element's atoms, and its marks are the means around their 10% and 90% points. Its count includes its share of the bonds, so a formally empty shell has one too.", "Energies are from the Fermi level, and states are counted down to −17 eV. A shell may have gaps between its marks, so its centre is a mean and needn't be a level. Weight in a distant band can pull a mark far out, and the centre too.", "Densities of states are of both spins, and are converged to about 5%, except beside narrow peaks and in dips. Those at the Fermi level are averaged over about 0.1 eV, so beside a steep edge they take in its tail.", "The rest of the states lies in shells that aren't named, such as most elements' outer s, or in no orbital, as between the atoms.", "These states are calculated without spin–orbit coupling, which would split Se 4p."], "values": {"filled_shells": {"Al 3p": {"electrons_per_atom": 1.7, "centre_eV": null, "lower_mark_eV": null, "upper_mark_eV": -1.5}, "Se 4p": {"electrons_per_atom": 4.5, "centre_eV": -2.34, "lower_mark_eV": -5.2, "upper_mark_eV": -0.4}}, "states_at_the_fermi_level_per_eV_per_atom": 0.61, "mean_states_per_eV_per_atom_in_ranges_from_the_fermi_level": {"−1.5 to 0 eV": 0.76, "−0.3 to 0 eV": 0.57, "0 to 0.3 eV": 0.26, "0 to 1.5 eV": 0.052}, "shares_at_the_fermi_level_percent": {"Se 4p": 94, "Al 3p": 3, "the rest": 3}, "states_at_the_fermi_level_per_eV_per_atom_of_its_element": {"Al 3p": 0.055, "Se 4p": 0.93}}, "structure": {"cell": {"a": 10.444}, "sites": [["Al", "4a", 0, 0, 0], ["Al", "16e", 0.3847, 0.3847, 0.3847], ["Se", "16e", 0.1337, 0.1337, 0.1337], ["Se", "16e", 0.623, 0.623, 0.623]], "relaxed_in": "r²SCAN", "starting_structure": "a calculated one from the Materials Project"}, "ground_state": {"method": "r²SCAN", "program": "our DFT code", "energy_above_hull_meV_per_atom": 84, "magnetic_order": "none"}, "notes_on_the_results": {"notes": ["Part of Al 3p lies far down, among the s bands, which pull its lower mark down to −13.1 eV, and can pull its centre too, which comes out at −5.90 eV, so neither is given as a value.", "Within 1.5 eV of the Fermi level the density of states, per eV and atom and averaged over about 0.1 eV, is highest (1.02) at −0.45 eV. It stays above half of that from −2.03 to +0.08 eV, which reaches beyond those 1.5 eV. Within 1.5 eV of the Fermi level it is lowest (0.000) at +1.05 eV."]}, "run_times": {"this_property": ["Our DFT code, r²SCAN single point with density of states (13 atoms, 6×6×6 k-mesh, 11×11×11 k-mesh for the density of states): 28 s on 16 vCPUs (Intel Xeon)."]}}